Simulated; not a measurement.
{"formula": "CsKSnS3", "space_group": "C2/m", "property": "refractive index and optical absorption", "method": {"name": "r²SCAN+rVV10 by independent particles, moved to HSE06's gap, without excitons, local fields, phonons or spin–orbit coupling", "program": "dft", "known_error": "In our tests on 54 crystals with direct gaps over 1.2 eV, it missed the refractive index measured below the gap by 3% on average, while Abbe numbers were about a quarter too high, and absorption near the edge was often only half the measured."}, "notes": ["The onsets share the error of HSE06's gap. In our tests on 150 semiconductors to which it gave 1 to 4 eV, HSE06 missed the measured gap by 0.3 eV on average, and was up to about 1 eV too narrow in ionic ones.", "The remaining notes are on the crystal's structure and ground state.", "The gap in r²SCAN+rVV10 is typically 20 to 30% too narrow, by our tests."], "structure": {"cell": {"a": 13.974, "b": 7.023, "c": 10.032, "beta": 127.78}, "sites": [["Cs", "4i", 0.1901, 0, 0.819], ["K", "4i", 0.4194, 0, 0.6387], ["Sn", "4i", 0.1317, 0, 0.1996], ["S", "4g", 0, 0.2576, 0], ["S", "4i", 0.1297, 0, 0.4304], ["S", "4i", 0.3195, 0, 0.2526]], "relaxed_in": "r²SCAN+rVV10", "starting_structure": "a calculated one, made by putting other elements into a structure from the Materials Project or the Crystallography Open Database and relaxing it with the learned potential PET-OMat"}, "values": {"refractive_index_at_long_wavelengths": 1.99, "electronic_permittivity": 3.95, "refractive_index_at_589_nm": 2.07, "refractive_index_at_589_nm_by_polarisation": {"along b": 1.99, "nearly perpendicular to the bc plane": 2.1, "at 6° from c": 2.11}, "birefringence_at_long_wavelengths": 0.105, "birefringence_at_589_nm": 0.12, "abbe_number": 17, "onset_of_direct_absorption_at_1_per_μm_eV": 3.53, "onset_above_band_gap_eV": 0.13, "onset_of_direct_absorption_at_10_per_μm_eV": 3.96, "direct_absorption_at_589_nm_per_μm": 0, "efficiency_of_an_ideal_solar_cell_0.5_μm_thick_by_direct_absorption_percent": 1.1}, "ground_state": {"method": "r²SCAN+rVV10", "program": "dft", "energy_above_hull_meV_per_atom": 0, "magnetic_order": "none"}, "notes_on_the_results": {"notes": ["Every transition is moved up by 0.66 eV, which makes the least direct gap 3.46 eV, as in HSE06. The band gap in HSE06 is 3.40 eV, and without phonons nothing is absorbed between the two.", "The transition across r²SCAN+rVV10's least direct gap, at Γ, is forbidden or nearly so: its Kane energy 2|p|²/m is under 0.01 eV. The first transition at that point whose mean Kane energy is 1 eV or more lies 0.05 eV higher.", "Some polarisation reaches 1 per μm at 3.50 eV, and at 3.72 eV all of them do, a spread of 0.21 eV. The first polarisation lies along b and the last at 6° from c, 90° apart.", "Up to 10 eV, the mean ε₂, smoothed by 0.1 eV, has peaks of 3.6 at 5.0 eV, 5.8 at 6.2 eV, 7.9 at 6.9 eV and 6.4 at 8.0 eV."]}, "run_times": {"this_property": ["HSE06 single point with band energies (12 atoms, 30 k-points, bands at 4 k-points): 16 s on 16 vCPUs (Intel Xeon).", "r²SCAN+rVV10 single point with independent-particle optics (12 atoms, 45 k-points, 118 bands, k·p interpolation between the k-points): 2.9 min on 4 vCPUs (Intel Xeon).", "r²SCAN+rVV10 single point with independent-particle optics (12 atoms, 45 k-points, 1 k-point for the optics, 28 empty bands): 49 s on 4 vCPUs (Intel Xeon).", "Together these used 19 vCPU-minutes."]}}